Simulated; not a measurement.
{"formula": "FeVF6", "space_group": "R-3", "property": "band gap and magnetic moments under pressure", "method": {"name": "r²SCAN+U (U = 2.5 eV on Fe and 1 eV on V), from cells of slightly less and more volume with the shape and atoms relaxed, at 0 K", "program": "dft", "known_error": "In our tests of r²SCAN on nine mostly stiff crystals without moments, the gap's dE/d ln V was on average 1.0 eV from the measured one and its dE/dP 7 meV per GPa, though a soft crystal's error per GPa can be many times that, and those tests say nothing of a magnet's slopes."}, "notes": ["The remaining notes are on the crystal's structure and ground state.", "In our tests on five chlorides and bromides, the gap in r²SCAN with a U was up to 1.5 eV too narrow. We have tested no fluoride, whose gap may be several eV too narrow.", "r²SCAN+U can choose the wrong magnetic order, or give one to a crystal that really has none."], "caution": "Some of these results are doubtful; see the notes after them.", "values": {"gap_slope_with_pressure_meV_per_GPa": 25.1, "gap_slope_with_log_volume_eV": -0.63, "least_direct_gap_slope_with_log_volume_eV": -0.19, "log_moment_slope_with_log_volume": -0.02, "hydrostatic_bulk_modulus_GPa": 24.9}, "structure": {"cell": {"a": 5.078, "c": 13.459}, "sites": [["Fe", "3a", 0, 0, 0], ["V", "3b", 0, 0, 0.5], ["F", "18f", -0.0014, 0.3834, 0.75]], "relaxed_in": "r²SCAN+U (U = 2.5 eV on Fe and 1 eV on V)", "starting_structure": "a calculated one from the Alexandria database"}, "ground_state": {"method": "r²SCAN+U", "program": "dft", "energy_above_hull_meV_per_atom": 1, "band_gap_eV": 1.18, "magnetic_order": "ferrimagnetic"}, "notes_on_the_results": {"notes": ["With 2% less and more volume (steps of 0.02 in ln V), and the shape and atoms relaxed, in the same magnetic order, the pressure changes by +0.52 and −0.48 GPa, which is a bulk modulus of 24.9 GPa. Each 1% of volume changes a by 0.53% and c by −0.05%.", "The r²SCAN+U gap changes by +13 meV when squeezed and by −12 meV when stretched, so dE/d ln V is −0.63 eV and dE/dP is 25.1 meV per GPa.", "The least direct gap changes by +4 meV when squeezed and by −3 meV when stretched, so its dE/d ln V is −0.19 eV and its dE/dP is 7.5 meV per GPa.", "The integral of the spin density's size, which is 0.84 μB per atom, changes by +0.04% when squeezed and by −0.04% when stretched, so d ln m/d ln V is −0.02. The net moment doesn't change.", "A slope of under 1 eV in the volume is within the method's error, so even its sign is unsure."]}, "run_times": {"this_property": ["r²SCAN+U relaxation in a fixed cell, 5 runs (8 atoms, 432 k-points, spin-polarised): from 8 s (1 step) to 17 s (4 steps) on 16 vCPUs (AMD EPYC), summing to 64 s.", "r²SCAN+U single point with band energies, 3 runs (8 atoms, 432 k-points, spin-polarised): from 10 s (bands at 42 k-points) to 12 s (bands at 43 k-points) on 16 vCPUs (AMD EPYC), summing to 34 s.", "Together these used 26 vCPU-minutes."]}}